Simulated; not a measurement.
{"material": "P6₃/mmc La(0001) on Pmmn Cu₃Al(001)", "family": "joints between two conductors", "design": {"substrate": "Cu3Al", "film": "La", "fit": 1}, "method": "One abrupt interface between two stoichiometric slabs in vacuum, at 0 K, with the film strained to the substrate. Indices are on the axes of each space group's standard setting. Each crystal was relaxed beforehand in r²SCAN+rVV10 in VASP. The learned potential PET-MAD ranked its faces and endings, and with D3 chose the arrangement, and but for magnetic metals and some other magnets set the film's thinning and inner displacements and each slab's far face, which DFT holds as they are. r²SCAN+rVV10 in our DFT code (PAW, 480 eV, dipole correction) relaxed up to 6 Å on each side of the interface, and the same atoms of each slab alone, for up to three pairs of endings. The values are those of the pair with the highest work of separation less the cost of its two cuts, which is the potential's less what the bare slabs gain in DFT.", "check_against_measurements": {"summary": "The works were compared with published values for 30 pairs. The 6 pairs of solid elements, whose values rest on estimated surface energies, were 0.27 J/m² off (root mean square), but the 24 of a metal on a carbide, nitride or boride, mostly measured as liquid drops and then raised by 28% (the median by which the solid metals' calculated surface energies exceed their liquids' measured surface tensions), were 1.3 J/m² too high on average, and their differences hardly beat predicting none (1.15 against 1.26 J/m²). The work functions of 41 faces, nearly all of elements, were 0.31 eV off, and 0.11 eV too low on average. Works between other compounds, and the distance, are unchecked. About a fifth of the library was added after this comparison: most of its magnets, ordered alloys and semimetals, every crystal of over 24 atoms, and those with Pr, Nd or a noble gas.", "properties": {"work of separation": {"bar": "missed, with an error in a change of 1.18 J/m², against a bar of 0.45 and 1.44 for predicting no change", "least_change_taken_as_resolved": "1.45 J/m²"}, "contact potential": {"bar": "missed, with an error in a change of 0.41 eV, against a bar of 0.30 and 0.82 for predicting no change", "least_change_taken_as_resolved": "0.45 eV"}}}, "warnings": ["Nothing tests how far the two crystals would react in time, or whether this interface could be grown. Other faces, endings or oxygen contents can give very different values."], "caution": "Some of these results are doubtful; see the notes after them.", "substrate": {"formula": "Cu3Al", "space_group": "Pmmn", "lattice_lengths_A": [4.175, 5.096, 4.498], "face": "(001)", "cells_in_the_ending": 1, "outer_planes_before_relaxing": "Cu₂, CuAl at 0.8 Å, CuAl at 2.3 Å", "on_the_relaxed_bare_face": "each element's outermost atom lies at a depth of 0.0 Å for Cu and 0.6 Å for Al", "bare_work_function_eV": 4.85}, "film": {"formula": "La", "space_group": "P6_3/mmc", "lattice_lengths_A": [3.75, 3.75, 11.956], "face": "(0001)", "cells_in_the_ending": 1, "outer_planes_before_relaxing": "La, La at 3.0 Å", "note": "The lattice lengths are the unstrained crystal's, and the bare levels the strained film's.", "bare_work_function_eV": 3.38}, "fit": "7 cells of La(0001) on 4 of Cu₃Al(001), with [1-540] along [210], in 85.1 Å² and 124 atoms; the film is strained by +2.7% and −2.8% in the plane and +0.1% along its normal", "values": {"work_of_separation_J_per_m2": 2.49, "shortest_distance_across_A": 2.74, "contact_potential_eV": -1.47}, "standard_errors": {"work_of_separation_J_per_m2": 0.02, "contact_potential_eV": 0.17}, "definitions": {"work_of_separation_J_per_m2": "The energy to part the interface into two relaxed slabs, with the film still strained.", "shortest_distance_across_A": "The shortest distance between an atom of the substrate and one of the film.", "contact_potential_eV": "The film's work function less the substrate's, on the bare faces that join.", "standard_errors": "Rough allowances for tied endings, a field in a slab, charge in r²SCAN's bands or a semimetal's gap on the k-mesh. They aren't statistical, and leave out the method's own error."}, "search": ["the learned potential PET-MAD, with D3's dispersion, relaxed 32 placings of 2 pairs of endings, and has a work of separation of 2.76 J/m² for this one", "Cu₃Al ends, before relaxing and in one cell of its face, in Cu₂, CuAl at 0.8 Å, CuAl at 2.3 Å", "La ends, before relaxing and in one cell of its face, in La, La at 3.0 Å"], "other_endings": ["in the same DFT with Cu₃Al ending in CuAl, Cu₂ at 0.8 Å, Cu₂ at 2.2 Å, which ranks 0.05 J/m² behind: contact potential −1.14 eV and work of separation 2.46 J/m², with a bare work function of 4.52 eV for Cu₃Al and La–Cu nearest across (its joined cell's furthest atom, of La, moved 0.78 Å)", "another pair of endings ties with the first, in this ranking or in the potential's alone, so its values could have come first"], "bonding": "shortest distance across 2.74 Å (La–Cu, the film's atom first); contacts within 1.17 times their covalent radii and 0.7 Å of both atoms' shortest: La–Cu 23.5 per nm² at 2.74–3.54 Å, La–Al 3.5 per nm² at 3.30–3.67 Å", "structure": {"cell_A": [[8.35, 5.096, 0.0], [-8.35, 5.096, 0.0], [0.0, 0.0, 35.84]], "symbols": "Cu Cu Cu Al Al Cu Cu Cu Cu Cu Cu Al Al Cu Cu Cu Cu Cu Cu Al Al Cu Cu Cu Cu Cu Cu Al Al Cu Cu Cu Cu Cu Cu Al Al Cu Cu Cu Cu Cu Cu Al Al Cu Cu Cu Cu Cu Cu Al Al Cu Cu Cu Cu Cu Cu Al Al Cu Cu Cu Cu Cu Cu Al Al Cu Cu Cu Cu Cu Cu Al Al Cu Cu Cu Cu Cu Cu Al Al Cu Cu Cu Cu Cu Cu Al Al Cu Cu Cu La La La La La La La La La La La La La La La La La La La La La La La La La La La La", "substrate_atoms": 96, "positions_from_the_learned_potential_A": [[-2.09, 6.36, 6.65], [6.26, 3.83, 6.65], [-4.18, 5.09, 7.25], [4.17, 2.55, 7.17], [-2.09, 5.1, 8.79], [-2.09, 7.64, 8.81], [-4.18, 6.38, 9.5], [4.17, 3.81, 9.5], [-2.09, 6.37, 10.98], [-2.09, 8.92, 10.98], [-4.18, 5.1, 11.71], [4.18, 2.55, 11.72], [-2.09, 5.1, 13.17], [-2.09, 7.64, 13.18], [-4.17, 6.36, 13.91], [4.17, 3.83, 13.9], [-2.09, 6.36, 15.41], [6.26, 3.82, 15.39], [-4.16, 5.09, 16.11], [4.17, 2.55, 16.06], [-2.07, 5.08, 17.8], [-2.06, 7.61, 17.64], [-4.18, 6.43, 18.23], [4.24, 3.81, 18.22], [-6.26, 6.36, 6.65], [2.09, 3.83, 6.65], [-0.0, 10.19, 7.25], [-0.0, 2.55, 7.17], [-6.26, 5.1, 8.79], [2.09, 2.55, 8.81], [-0.0, 1.28, 9.5], [-0.0, 3.81, 9.5], [2.09, 1.28, 10.98], [2.09, 3.82, 10.98], [0.0, 0.0, 11.71], [0.0, 2.55, 11.72], [-6.26, 5.1, 13.17], [2.09, 2.55, 13.18], [0.01, 1.28, 13.9], [-0.0, 3.84, 13.92], [-6.26, 6.37, 15.41], [2.07, 3.82, 15.41], [0.01, 10.19, 16.05], [0.01, 2.56, 16.09], [-6.24, 5.1, 17.73], [2.08, 2.56, 17.73], [-0.09, 1.25, 18.2], [0.02, 3.75, 18.39], [2.09, 6.36, 6.65], [-6.26, 3.83, 6.65], [-0.0, 5.09, 7.25], [-0.0, 7.64, 7.17], [2.09, 5.1, 8.79], [2.09, 7.64, 8.81], [-0.0, 6.38, 9.5], [-0.0, 8.91, 9.5], [2.09, 6.37, 10.98], [2.09, 8.92, 10.98], [0.0, 5.1, 11.71], [0.0, 7.64, 11.72], [2.09, 5.1, 13.17], [2.09, 7.64, 13.18], [-0.0, 6.36, 13.92], [-0.0, 8.91, 13.9], [2.08, 6.36, 15.38], [-6.26, 3.84, 15.39], [-0.02, 5.09, 16.15], [-0.0, 7.64, 16.09], [2.04, 5.11, 17.69], [2.1, 7.65, 17.56], [0.0, 6.42, 18.36], [0.06, 8.94, 18.25], [6.26, 6.36, 6.65], [-2.09, 3.83, 6.65], [4.18, 5.09, 7.25], [-4.18, 2.55, 7.17], [6.26, 5.1, 8.79], [-2.09, 2.55, 8.81], [4.18, 6.38, 9.5], [-4.18, 3.81, 9.5], [-2.09, 1.28, 10.98], [-2.09, 3.82, 10.98], [4.18, 5.1, 11.71], [-4.18, 2.55, 11.72], [6.26, 5.1, 13.17], [-2.09, 2.55, 13.18], [4.18, 6.37, 13.9], [-4.17, 3.83, 13.91], [6.27, 6.36, 15.38], [-2.09, 3.84, 15.39], [4.16, 5.1, 16.07], [-4.17, 2.55, 16.1], [6.24, 5.11, 17.64], [-2.11, 2.56, 17.58], [4.11, 6.34, 18.31], [-4.16, 3.81, 18.34], [-2.09, 2.85, 29.19], [-1.65, 5.03, 26.43], [-3.24, 3.73, 23.29], [-0.32, 5.06, 20.95], [-5.66, 3.58, 29.19], [-5.22, 5.76, 26.43], [-6.84, 4.48, 23.19], [-3.86, 5.7, 20.85], [3.88, 5.04, 29.19], [4.32, 7.22, 26.43], [2.73, 5.95, 23.32], [-2.49, 2.15, 20.48], [-0.89, 9.41, 29.19], [-0.45, 1.39, 26.43], [6.28, 5.2, 23.22], [1.0, 1.33, 20.73], [0.3, 5.77, 29.19], [0.74, 7.95, 26.43], [-0.86, 6.71, 23.55], [2.1, 7.86, 20.48], [1.49, 2.13, 29.19], [1.93, 4.31, 26.43], [0.35, 2.99, 23.41], [3.02, 4.25, 20.69], [-3.28, 6.49, 29.19], [5.51, 3.58, 26.43], [-4.41, 7.36, 23.42], [-1.7, 8.61, 20.54]], "relaxed_positions_A": [[-2.09, 6.36, 6.65], [6.26, 3.83, 6.65], [-4.18, 5.09, 7.25], [4.17, 2.55, 7.17], [-2.09, 5.1, 8.79], [-2.09, 7.64, 8.81], [-4.18, 6.38, 9.5], [4.17, 3.81, 9.5], [-2.09, 6.37, 10.98], [-2.09, 8.92, 10.98], [-4.18, 5.1, 11.71], [4.18, 2.55, 11.72], [-2.09, 5.1, 13.17], [-2.09, 7.64, 13.18], [-4.17, 6.36, 13.93], [4.17, 3.83, 13.92], [-2.09, 6.36, 15.43], [6.26, 3.82, 15.42], [-4.17, 5.09, 16.15], [4.17, 2.55, 16.08], [-2.08, 5.09, 17.8], [-2.07, 7.62, 17.68], [-4.2, 6.43, 18.25], [4.23, 3.8, 18.26], [-6.26, 6.36, 6.65], [2.09, 3.83, 6.65], [0.0, 10.19, 7.25], [-0.0, 2.55, 7.17], [-6.26, 5.1, 8.79], [2.09, 2.55, 8.81], [0.0, 1.28, 9.5], [-0.0, 3.81, 9.5], [2.09, 1.28, 10.98], [2.09, 3.82, 10.98], [0.0, 0.0, 11.71], [0.0, 2.55, 11.72], [-6.26, 5.1, 13.17], [2.09, 2.55, 13.18], [0.01, 1.27, 13.93], [-0.01, 3.83, 13.94], [-6.25, 6.37, 15.44], [2.07, 3.82, 15.42], [0.01, 10.18, 16.08], [0.01, 2.56, 16.13], [-6.25, 5.09, 17.75], [2.07, 2.55, 17.75], [-0.11, 1.25, 18.23], [0.01, 3.76, 18.41], [2.09, 6.36, 6.65], [-6.26, 3.83, 6.65], [0.0, 5.09, 7.25], [-0.0, 7.64, 7.17], [2.09, 5.1, 8.79], [2.09, 7.64, 8.81], [0.0, 6.38, 9.5], [-0.0, 8.91, 9.5], [2.09, 6.37, 10.98], [2.09, 8.92, 10.98], [0.0, 5.1, 11.71], [0.0, 7.64, 11.72], [2.09, 5.1, 13.17], [2.09, 7.64, 13.18], [-0.0, 6.36, 13.95], [-0.0, 8.91, 13.93], [2.08, 6.36, 15.41], [-6.26, 3.83, 15.42], [-0.03, 5.1, 16.18], [-0.0, 7.63, 16.14], [2.04, 5.09, 17.69], [2.1, 7.63, 17.61], [0.01, 6.41, 18.4], [0.05, 8.93, 18.32], [6.26, 6.36, 6.65], [-2.09, 3.83, 6.65], [4.18, 5.09, 7.25], [-4.18, 2.55, 7.17], [6.26, 5.1, 8.79], [-2.09, 2.55, 8.81], [4.18, 6.38, 9.5], [-4.18, 3.81, 9.5], [-2.09, 1.28, 10.98], [-2.09, 3.82, 10.98], [4.18, 5.1, 11.71], [-4.18, 2.55, 11.72], [6.26, 5.1, 13.17], [-2.09, 2.55, 13.18], [4.18, 6.37, 13.94], [-4.18, 3.83, 13.95], [6.27, 6.37, 15.41], [-2.09, 3.83, 15.42], [4.16, 5.1, 16.11], [-4.17, 2.55, 16.16], [6.23, 5.11, 17.68], [-2.1, 2.57, 17.64], [4.11, 6.34, 18.37], [-4.16, 3.81, 18.41], [-1.78, 2.58, 29.42], [-1.34, 4.76, 26.66], [-3.24, 3.77, 23.68], [-0.39, 5.05, 20.98], [-5.35, 3.3, 29.42], [-4.91, 5.48, 26.66], [-6.85, 4.53, 23.58], [-3.86, 5.71, 20.89], [4.19, 4.76, 29.42], [4.63, 6.94, 26.66], [2.7, 6.05, 23.61], [-2.56, 2.14, 20.61], [-0.58, 9.13, 29.42], [-0.14, 1.12, 26.66], [6.27, 5.29, 23.56], [1.0, 1.37, 20.73], [0.61, 5.49, 29.42], [1.05, 7.67, 26.66], [-0.89, 6.77, 23.76], [2.05, 7.88, 20.6], [1.8, 1.85, 29.42], [2.24, 4.03, 26.66], [0.33, 3.1, 23.72], [3.04, 4.27, 20.73], [-2.97, 6.22, 29.42], [5.82, 3.3, 26.66], [-4.43, 7.46, 23.69], [-1.66, 8.6, 20.63]], "largest_force_eV_per_A": 0.072}, "notes_on_the_results": {"warnings": ["The joined cell has rearranged, moving an atom of La in La by 1.4 Å, and another search could end elsewhere."]}, "run_times": ["structure search with the learned potential PET-MAD and D3 (124 atoms): 184 s on 16 vCPUs (Intel Xeon).", "r²SCAN+rVV10 relaxation of a slab in our DFT code (124 atoms): 4,364 s on 16 vCPUs (Intel Xeon).", "r²SCAN+rVV10 relaxation of a slab in our DFT code, 5 runs (28 to 124 atoms): 193 to 4,058 s each on 16 vCPUs (Intel Xeon).", "r²SCAN+rVV10 single point of a slab in our DFT code, 3 runs (28 to 124 atoms): 163 to 4,164 s each on 16 vCPUs (Intel Xeon).", "r²SCAN+rVV10 relaxation of a slab in our DFT code, 2 runs (96 atoms): 55 to 163 s each on 16 vCPUs (AMD EPYC, Intel Xeon).", "r²SCAN+rVV10 single point of a slab in our DFT code, 2 runs (96 atoms): 71 to 177 s each on 16 vCPUs (AMD EPYC, Intel Xeon)."]}